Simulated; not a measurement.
{"step": "Rh(MeCp)(chd)* + O* → Rh(chd)* + cyclo[C(CH3)(O)CHCHCHCH]*", "abbreviations": {"MeCp": "methylcyclopentadienyl, C6H7", "chd": "1,3-cyclohexadiene, C6H8"}, "face": "Rh(211)", "about": "Part of a network of reactions for the thermal atomic layer deposition of Rh on itself. The slab was cut from the crystal at rev-vdW-DF2's lattice (a = 3.811 Å), and is 8.4 Å thick, with its lowest 50% of atoms held. It has (111) terraces three atoms wide, between (100) steps. In rev-vdW-DF2's tests of this slab with Cl, CO and an adatom, a finer k-mesh than the energies' moved an energy of adsorption by up to 0.02 eV (1.3%), a wider cell (where the site was the same) by 0.006 eV (0.4%), and more held layers by 0.03 eV (1.7%), where the percentages are of those energies' mean size. The clean slab has no moment in rev-vdW-DF2, but r²SCAN+rVV10 has a magnetic state that is 2 meV an atom lower, which isn't used.", "method": "Plane-wave PAW DFT in our DFT code. rev-vdW-DF2 made the structures and vibrations, from starts that learned potentials proposed, and r²SCAN+rVV10, optB88-vdW and RPBE are single points on those structures. optB88-vdW is close kin to rev-vdW-DF2, so their agreement shows little, and RPBE has no dispersion, so it binds large fragments too weakly. A star marks what is adsorbed. Each fragment is alone in its cell on a clean face, where a film that grows is crowded and rough. Energies are electronic, with no zero-point energy unless they say so. The slab is Rh120, with its lowest 60 atoms held, in a cell of 1.78 nm² by 27.5 Å, with a dipole correction. Its k-mesh is 2×2 shifted for structures and 2×2 shifted for energies, which are extrapolated from a Gaussian smearing of 0.2 eV. Each energy had a search for lower electronic states. rev-vdW-DF2's also tested for a magnet, and the other methods have spin only where it found one. Wavenumbers are with the slab held still, so by the reduced mass the stretch of a bond to one of its atoms is too low, by up to about half where that atom is much the lighter. Reactants and products are each at their lowest found, and apart, from runs that aren't among those timed here. For a metal complex that any cycle doses, a whole silane, H2, O2, O3 and N2O, that is only among the forms in which it lands from the gas. Atoms count as bonded within 1.22 times the sum of their covalent radii plus 0.1 Å, and hollows of different stacking aren't told apart.", "search": "The learned potential PET-MAD began 64 scans, and refined the lowest. Another learned potential climbed from 32 copies of the lowest tops. DFT tried 1 of the lowest paths, and a lower one may exist. Moves between sites and conformers are taken to be faster than the step. One calculator jumped between all these structures, which is the likely cause of any warning on its trajectory's energy.", "known_errors": ["Against 15 barriers of small molecules on Ru, Rh, Ir and NiAl, derived from measurements (three are those of functionals that match molecular beams, one of them RPBE), the mean absolute error was 0.41 eV (46% of the mean size) in rev-vdW-DF2, 0.50 (55%) in r²SCAN+rVV10, 0.35 (39%) in optB88-vdW and 0.16 (18%) in RPBE. On average rev-vdW-DF2 put the 7 from the gas 0.56 eV (77%) too low, the 5 splittings on the surface 0.29 eV (31%) too low and the 3 recombinations 0.28 eV (22%) too high. In rev-vdW-DF2, 29 differences between them of over 0.2 eV (0.87 on average) were 58% off, and 86% had the right sign. So rev-vdW-DF2 missed our pass mark (0.2 eV and 25%, with differences under 50% off and 85% right in sign). RPBE met it. Trends between faces are barely tested. No measured case had a halogen, a precursor or a large ligand, or was on Mo or a silicide.", "In all 26 whole reactions that were checked against tabulated enthalpies (of metal halides, carbonyls and RuO₄), all four methods put the way from the gaseous precursor to the film too far uphill, by a mean 1.6 to 1.9 eV a molecule (47% to 57% of the mean size). Their spread doesn't show this error, and how it's shared among the steps is unknown.", "A random 162 steps were searched again on PET-MAD alone, about three times as hard and from another seed. In rev-vdW-DF2 its top was over 0.1 eV lower (about 14% of a typical barrier) in 24, and that much higher in 11. Only 10 of the lower ones were converged saddles that lead to the products, and those were at most 0.5 eV lower.", "As a test of the program alone, VASP made r²SCAN+rVV10 single points on the same structures for 1099 steps of smaller fragments without spin. Its barriers differed from our DFT code's by a mean 0.004 eV (0.6% of their mean size), and by at most 0.03."], "outcome": "On the lowest proposed path DFT couldn't converge this step's saddle, so the barrier is only an estimate, which may be too high or too low. The top is no stationary point: DFT relaxed it with its reacting coordinates held where PET-MAD's path was highest, and with springs on any other bond within the adsorbate that was about to part. Its distances from the slab were held too, as a first relaxation slid away from that point or was otherwise unsound. ", "reaction_energy_eV": {"rev-vdW-DF2": -0.93, "r²SCAN+rVV10": -0.91, "optB88-vdW": -0.96, "signs": "agree"}, "in_rev-vdW-DF2": {"apart": {"Rh(MeCp)(chd)*": "Rh to 5 Rh; C to 1 Rh (×5)", "O*": "O to 2 Rh", "Rh(chd)*": "Rh to 5 Rh; C to 1 Rh (×2)", "cyclo[C(CH3)(O)CHCHCHCH]*": "O to 2 Rh; C to 1 Rh (×4)"}, "at_the_top": {"bonds_to_the_slab_Å": {"Rh1–Rh(s)": [2.64, 2.65, 2.68, 2.7, 2.74], "C6–Rh(s)": [2.2], "C7–Rh(s)": [2.24], "C9–Rh(s)": [2.1], "C11–Rh(s)": [2.35], "C13–Rh(s)": [2.06], "C15–Rh(s)": [2.13], "C17–Rh(s)": [2.12], "O29–Rh(s)": [1.98, 2.19]}, "own_bonds_Å": {"C2–C6": 1.51, "C6–C7": 1.5, "C7–C9": 1.43, "C9–C11": 1.43, "C6–C13": 1.49, "C11–C13": 1.46, "C15–C17": 1.43, "Rh1–C19": 2.2, "C17–C19": 1.49, "C19–C21": 1.54, "C21–C24": 1.55, "Rh1–C27": 2.12, "C15–C27": 1.49, "C24–C27": 1.53, "Rh1–O29": 2.19}, "bader_charge_e": -0.61, "bader_charges_e": {"Rh1": 0.35, "C2": 0.06, "C6": 0.03, "C7": -0.07, "C9": -0.09, "C11": -0.07, "C13": -0.1, "C15": -0.1, "C17": -0.09, "C19": -0.13, "C21": 0.04, "C24": 0.03, "C27": -0.07, "O29": -0.77}, "work_function_eV": {"clean": 5.14, "with_it": 4.33}, "d_band_centre_of_the_bonded_atoms_when_clean_eV": -1.74, "largest_move_of_a_slab_atom_Å": 0.16, "wavenumbers_cm-1": "163i 51 76 85 89 108 117 132 152 165 170 198 208 213 258 270 318 328 333 360 410 469 501 512 538 570 584 587 657 745 754 763 765 774 788 820 831 833 841 857 885 915 919 942 955 981 990 1003 1013 1025 1028 1035 1056 1123 1126 1154 1155 1200 1225 1233 1257 1300 1304 1306 1345 1349 1360 1362 1418 1422 1428 1439 2777 2884 2899 2917 2953 2966 2969 2974 2994 3035 3051 3052 3097 3113 3168"}}, "notes": ["Whatever has over nine atoms other than H is in a wider cell than the rest. Each energy is taken against its own cell's clean slab."], "doubts": ["Some of these results are doubtful; see the notes after them."], "notes_on_the_results": {"doubts": ["Rh(MeCp)(chd)* has a ring that lies on the slab, and holds its Rh by only one carbon, so it's well on the way to splitting."]}, "run_times": ["a search for a fragment's poses with the learned potential PET-MAD (148 atoms): 2,821 s on 16 vCPUs (AMD EPYC).", "a search for a step's saddles with the learned potential PET-MAD (149 atoms): 7,861 s on 16 vCPUs (AMD EPYC).", "rev-vdW-DF2 search for a saddle and its ends in our DFT code, with the learned potential PET-MAD choosing the steps (149 atoms): 20,525 s on 16 vCPUs (AMD EPYC).", "rev-vdW-DF2 relaxation of a slab in our DFT code (120 atoms): 124 s on 16 vCPUs (AMD EPYC).", "rev-vdW-DF2 single point on a slab in our DFT code, with a search for lower electronic states, 3 runs (120 to 149 atoms): 92 to 2,223 s each on 16 vCPUs (AMD EPYC, Intel Xeon).", "r²SCAN+rVV10 single point on a slab in our DFT code, with a search for lower electronic states, 2 runs (120 to 149 atoms): 231 to 502 s each on 16 vCPUs (AMD EPYC).", "optB88-vdW single point on a slab in our DFT code, with a search for lower electronic states, 2 runs (120 to 149 atoms): 150 to 272 s each on 16 vCPUs (AMD EPYC, Intel Xeon).", "RPBE single point on a slab in our DFT code, with a search for lower electronic states, 2 runs (120 to 149 atoms): 76 to 182 s each on 16 vCPUs (AMD EPYC, Intel Xeon).", "searches for saddles and their ends with a learned potential, and not DFT (149 atoms): 44 s on one shared H100.", "rev-vdW-DF2 relaxation of a held top in our DFT code, with the learned potential PET-MAD choosing the steps (149 atoms): 261 s on 16 vCPUs (AMD EPYC).", "rev-vdW-DF2 force constants of an adsorbate by finite differences in our DFT code, 5 runs (149 atoms): 1,813 to 10,646 s each on 16 vCPUs (AMD EPYC, Intel Xeon)."]}